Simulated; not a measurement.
{"material": "amorphous Nb₀.₇Hf₀.₃O₂.₀₁N₀.₂₂ on GaN", "family": "amorphous insulators on GaN and silicon carbide", "design": {"channel": "GaN", "host": "Nb", "guest": "Hf", "share": 0.3, "nitrogen": 0.1}, "what": "one periodic stack of amorphous Nb₀.₇Hf₀.₃O₂.₀₁N₀.₂₂ and GaN(0001), with two interfaces", "formula": "Ga120Hf10Nb23H18N129O73", "method": "Quenched from the melt with the learned potential PET-MAD, and partly relaxed in r²SCAN with the channel's inner planes held. The barriers use this stack's line-up, HSE06 edges for the channel, and dielectric-dependent PBE0 edges for the vibrating glass. The channel is two mirrored halves, whose backs are capped with hydrogen and face each other across a gap.", "check_against_measurements": {"summary": "Barriers for holes were compared with 18 photoemission values from three groups, mostly of simple oxides on GaN. A change of insulator within one group's values was 0.63 eV off, against 1.03 eV for predicting no change, but among the metal oxides alone it was hardly better than predicting no change. Barriers for electrons failed the same check (1.6 eV off, no better than no change), and oxynitrides, the interface's own dipole and the other properties are unchecked.", "properties": {"barrier for holes": {"bar": "missed, with an error in a change of 0.63 eV, where 0.5 was allowed and predicting no change gives 1.03", "least_change_taken_as_resolved": "0.65 eV"}}, "failed": {"barrier for electrons": "an error in a change of 1.63 eV, against a bar of 0.50 and 1.60 for predicting no change"}}, "known_limit": "Against 12 measured cases on GaN and SiC, ten of this method's conduction edges were within about 0.8 eV, as often high as low. MgO's was about 3 eV too low, and that of an oxide of Al and Ti 1.5 eV too high. So a change in the barrier for electrons between insulators was no better than predicting none.", "caveats": ["By our own rule, a cell is partly crystallised if its cations' strongest Bragg peak is over half a perfect crystal's. Glassy ones have 0.15 to 0.4 of it, and some lie between.", "The hybrid's gaps of these glasses can miss those of real films by about 2 eV either way. Silica's is 9.9 eV against a measured 8.9 (Afanas'ev and Stesmans, 2000), and MgO's barriers on GaN are 2.3 eV for holes and 0.1 for electrons, against a measured 1.2 and 2.8 (Supardan and colleagues, 2019)."], "quench_ps": 13.8, "partly_crystallised": false, "strongest_bragg_peak_of_the_cations": 0.35, "barriers_ev": {"electrons": 1.18, "holes": 0.106}, "r2scan_gap_at_one_k_point_ev": 1.924, "largest_force_left_ev_angstrom": 0.088, "structure_from_learned_potential": {"lattice_angstrom": [[9.567, 5.524, 0.0], [-9.567, 5.524, 0.0], [0.0, 0.0, 50.433]], "sites_fractional": [["Ga", 1.0, 0.501, 0.556], ["Ga", 0.1694, 0.8367, 0.5561], ["Ga", 0.9984, 0.9988, 0.5503], ["Ga", 0.1666, 0.3336, 0.555], ["Ga", 0.3346, 0.6668, 0.5568], ["Ga", 0.3378, 0.1676, 0.5554], ["Ga", 0.5033, 0.5036, 0.555], ["Ga", 0.6663, 0.8312, 0.5567], ["Ga", 0.503, 0.0014, 0.5578], ["Ga", 0.6667, 0.334, 0.5568], ["Ga", 0.8301, 0.6648, 0.5562], ["Ga", 0.8304, 0.1688, 0.558], ["N", 0.1671, 0.6681, 0.5442], ["N", 0.3365, 0.0009, 0.5429], ["N", 0.1676, 0.1661, 0.5439], ["N", 0.3333, 0.5002, 0.5433], ["N", 0.5003, 0.8333, 0.5446], ["N", 0.5014, 0.3345, 0.5429], ["N", 0.6692, 0.6695, 0.5423], ["N", 0.8331, 0.0032, 0.5443], ["N", 0.6662, 0.1673, 0.5436], ["N", 0.8345, 0.5001, 0.5436], ["N", 0.9995, 0.8324, 0.5436], ["N", 0.9977, 0.3326, 0.5439], ["Ga", 0.1669, 0.6667, 0.5051], ["Ga", 0.3346, 0.0002, 0.5048], ["Ga", 0.1685, 0.168, 0.5041], ["Ga", 0.334, 0.5008, 0.5047], ["Ga", 0.4998, 0.8336, 0.5054], ["Ga", 0.501, 0.3338, 0.5046], ["Ga", 0.6671, 0.6671, 0.5044], ["Ga", 0.8314, 0.0006, 0.5046], ["Ga", 0.6661, 0.1667, 0.5052], ["Ga", 0.8331, 0.4995, 0.5049], ["Ga", 0.9999, 0.8314, 0.5042], ["Ga", 0.9988, 0.333, 0.505], ["N", 0.0, 0.5, 0.4921], ["N", 0.1667, 0.8333, 0.4921], ["N", 0.0, 0.0, 0.4921], ["N", 0.1667, 0.3333, 0.4921], ["N", 0.3333, 0.6667, 0.4921], ["N", 0.3333, 0.1667, 0.4921], ["N", 0.5, 0.5, 0.4921], ["N", 0.6667, 0.8333, 0.4921], ["N", 0.5, 0.0, 0.4921], ["N", 0.6667, 0.3333, 0.4921], ["N", 0.8333, 0.6667, 0.4921], ["N", 0.8333, 0.1667, 0.4921], ["Ga", 0.0, 0.5, 0.4533], ["Ga", 0.1667, 0.8333, 0.4533], ["Ga", 0.0, 0.0, 0.4533], ["Ga", 0.1667, 0.3333, 0.4533], ["Ga", 0.3333, 0.6667, 0.4533], ["Ga", 0.3333, 0.1667, 0.4533], ["Ga", 0.5, 0.5, 0.4533], ["Ga", 0.6667, 0.8333, 0.4533], ["Ga", 0.5, 0.0, 0.4533], ["Ga", 0.6667, 0.3333, 0.4533], ["Ga", 0.8333, 0.6667, 0.4533], ["Ga", 0.8333, 0.1667, 0.4533], ["N", 0.1667, 0.6667, 0.4406], ["N", 0.3333, 1.0, 0.4406], ["N", 0.1667, 0.1667, 0.4406], ["N", 0.3333, 0.5, 0.4406], ["N", 0.5, 0.8333, 0.4406], ["N", 0.5, 0.3333, 0.4406], ["N", 0.6667, 0.6667, 0.4406], ["N", 0.8333, 1.0, 0.4406], ["N", 0.6667, 0.1667, 0.4406], ["N", 0.8333, 0.5, 0.4406], ["N", 0.0, 0.8333, 0.4406], ["N", 1.0, 0.3333, 0.4406], ["Ga", 0.1667, 0.6667, 0.4018], ["Ga", 0.3333, 1.0, 0.4018], ["Ga", 0.1667, 0.1667, 0.4018], ["Ga", 0.3333, 0.5, 0.4018], ["Ga", 0.5, 0.8333, 0.4018], ["Ga", 0.5, 0.3333, 0.4018], ["Ga", 0.6667, 0.6667, 0.4018], ["Ga", 0.8333, 1.0, 0.4018], ["Ga", 0.6667, 0.1667, 0.4018], ["Ga", 0.8333, 0.5, 0.4018], ["Ga", 0.0, 0.8333, 0.4018], ["Ga", 1.0, 0.3333, 0.4018], ["N", 0.0, 0.5, 0.3891], ["N", 0.1667, 0.8333, 0.3891], ["N", 0.0, 0.0, 0.3891], ["N", 0.1667, 0.3333, 0.3891], ["N", 0.3333, 0.6667, 0.3891], ["N", 0.3333, 0.1667, 0.3891], ["N", 0.5, 0.5, 0.3891], ["N", 0.6667, 0.8333, 0.3891], ["N", 0.5, 0.0, 0.3891], ["N", 0.6667, 0.3333, 0.3891], ["N", 0.8333, 0.6667, 0.3891], ["N", 0.8333, 0.1667, 0.3891], ["Ga", 0.0, 0.5, 0.3503], ["Ga", 0.1667, 0.8333, 0.3503], ["Ga", 0.0, 0.0, 0.3503], ["Ga", 0.1667, 0.3333, 0.3503], ["Ga", 0.3333, 0.6667, 0.3503], ["Ga", 0.3333, 0.1667, 0.3503], ["Ga", 0.5, 0.5, 0.3503], ["Ga", 0.6667, 0.8333, 0.3503], ["Ga", 0.5, 0.0, 0.3503], ["Ga", 0.6667, 0.3333, 0.3503], ["Ga", 0.8333, 0.6667, 0.3503], ["Ga", 0.8333, 0.1667, 0.3503], ["N", 0.1667, 0.6667, 0.3377], ["N", 0.3333, 1.0, 0.3377], ["N", 0.1667, 0.1667, 0.3377], ["N", 0.3333, 0.5, 0.3377], ["N", 0.5, 0.8333, 0.3377], ["N", 0.5, 0.3333, 0.3377], ["N", 0.6667, 0.6667, 0.3377], ["N", 0.8333, 1.0, 0.3377], ["N", 0.6667, 0.1667, 0.3377], ["N", 0.8333, 0.5, 0.3377], ["N", 0.0, 0.8333, 0.3377], ["N", 1.0, 0.3333, 0.3377], ["H", 0.3333, 1.0, 0.3174], ["H", 0.1667, 0.1667, 0.3174], ["H", 0.3333, 0.5, 0.3174], ["H", 0.5, 0.8333, 0.3174], ["H", 0.6667, 0.6667, 0.3174], ["H", 0.6667, 0.1667, 0.3174], ["H", 0.8333, 0.5, 0.3174], ["H", 0.0, 0.8333, 0.3174], ["H", 1.0, 0.3333, 0.3174], ["Ga", 0.0008, 0.5035, 0.0024], ["Ga", 0.1673, 0.8347, 0.9999], ["Ga", 0.9985, 0.0026, 0.0012], ["Ga", 0.1663, 0.336, 0.9997], ["Ga", 0.3272, 0.6656, 0.0005], ["Ga", 0.3337, 0.1694, 0.0024], ["Ga", 0.5003, 0.5033, 0.9995], ["Ga", 0.6653, 0.836, 0.0012], ["Ga", 0.5003, 0.0029, 0.9989], ["Ga", 0.6651, 0.3363, 0.9993], ["Ga", 0.8326, 0.6681, 0.001], ["Ga", 0.8351, 0.1752, 0.9991], ["N", 0.1656, 0.6694, 0.0142], ["N", 0.3349, 0.0023, 0.0124], ["N", 0.1662, 0.17, 0.0133], ["N", 0.333, 0.5008, 0.0126], ["N", 0.4964, 0.8347, 0.0118], ["N", 0.5007, 0.3371, 0.0129], ["N", 0.6655, 0.669, 0.0134], ["N", 0.832, 0.006, 0.012], ["N", 0.6656, 0.1691, 0.0121], ["N", 0.8309, 0.5009, 0.0132], ["N", 0.0, 0.836, 0.0125], ["N", 0.0023, 0.3361, 0.013], ["Ga", 0.1669, 0.6671, 0.0521], ["Ga", 0.3338, 0.9998, 0.0514], ["Ga", 0.1667, 0.1677, 0.0518], ["Ga", 0.3334, 0.4998, 0.0513], ["Ga", 0.4991, 0.8335, 0.0511], ["Ga", 0.5009, 0.3345, 0.0516], ["Ga", 0.6662, 0.6665, 0.0517], ["Ga", 0.8333, 0.0013, 0.0513], ["Ga", 0.6665, 0.167, 0.051], ["Ga", 0.8326, 0.4999, 0.0517], ["Ga", 0.0003, 0.8335, 0.0514], ["Ga", 0.0007, 0.3333, 0.0516], ["N", 0.0, 0.5, 0.0642], ["N", 0.1667, 0.8333, 0.0642], ["N", 0.0, 0.0, 0.0642], ["N", 0.1667, 0.3333, 0.0642], ["N", 0.3333, 0.6667, 0.0642], ["N", 0.3333, 0.1667, 0.0642], ["N", 0.5, 0.5, 0.0642], ["N", 0.6667, 0.8333, 0.0642], ["N", 0.5, 0.0, 0.0642], ["N", 0.6667, 0.3333, 0.0642], ["N", 0.8333, 0.6667, 0.0642], ["N", 0.8333, 0.1667, 0.0642], ["Ga", 0.0, 0.5, 0.103], ["Ga", 0.1667, 0.8333, 0.103], ["Ga", 0.0, 0.0, 0.103], ["Ga", 0.1667, 0.3333, 0.103], ["Ga", 0.3333, 0.6667, 0.103], ["Ga", 0.3333, 0.1667, 0.103], ["Ga", 0.5, 0.5, 0.103], ["Ga", 0.6667, 0.8333, 0.103], ["Ga", 0.5, 0.0, 0.103], ["Ga", 0.6667, 0.3333, 0.103], ["Ga", 0.8333, 0.6667, 0.103], ["Ga", 0.8333, 0.1667, 0.103], ["N", 0.1667, 0.6667, 0.1157], ["N", 0.3333, 1.0, 0.1157], ["N", 0.1667, 0.1667, 0.1157], ["N", 0.3333, 0.5, 0.1157], ["N", 0.5, 0.8333, 0.1157], ["N", 0.5, 0.3333, 0.1157], ["N", 0.6667, 0.6667, 0.1157], ["N", 0.8333, 1.0, 0.1157], ["N", 0.6667, 0.1667, 0.1157], ["N", 0.8333, 0.5, 0.1157], ["N", 0.0, 0.8333, 0.1157], ["N", 1.0, 0.3333, 0.1157], ["Ga", 0.1667, 0.6667, 0.1545], ["Ga", 0.3333, 1.0, 0.1545], ["Ga", 0.1667, 0.1667, 0.1545], ["Ga", 0.3333, 0.5, 0.1545], ["Ga", 0.5, 0.8333, 0.1545], ["Ga", 0.5, 0.3333, 0.1545], ["Ga", 0.6667, 0.6667, 0.1545], ["Ga", 0.8333, 1.0, 0.1545], ["Ga", 0.6667, 0.1667, 0.1545], ["Ga", 0.8333, 0.5, 0.1545], ["Ga", 0.0, 0.8333, 0.1545], ["Ga", 1.0, 0.3333, 0.1545], ["N", 0.0, 0.5, 0.1672], ["N", 0.1667, 0.8333, 0.1672], ["N", 0.0, 0.0, 0.1672], ["N", 0.1667, 0.3333, 0.1672], ["N", 0.3333, 0.6667, 0.1672], ["N", 0.3333, 0.1667, 0.1672], ["N", 0.5, 0.5, 0.1672], ["N", 0.6667, 0.8333, 0.1672], ["N", 0.5, 0.0, 0.1672], ["N", 0.6667, 0.3333, 0.1672], ["N", 0.8333, 0.6667, 0.1672], ["N", 0.8333, 0.1667, 0.1672], ["Ga", 0.0, 0.5, 0.206], ["Ga", 0.1667, 0.8333, 0.206], ["Ga", 0.0, 0.0, 0.206], ["Ga", 0.1667, 0.3333, 0.206], ["Ga", 0.3333, 0.6667, 0.206], ["Ga", 0.3333, 0.1667, 0.206], ["Ga", 0.5, 0.5, 0.206], ["Ga", 0.6667, 0.8333, 0.206], ["Ga", 0.5, 0.0, 0.206], ["Ga", 0.6667, 0.3333, 0.206], ["Ga", 0.8333, 0.6667, 0.206], ["Ga", 0.8333, 0.1667, 0.206], ["N", 0.1667, 0.6667, 0.2187], ["N", 0.3333, 1.0, 0.2187], ["N", 0.1667, 0.1667, 0.2187], ["N", 0.3333, 0.5, 0.2187], ["N", 0.5, 0.8333, 0.2187], ["N", 0.5, 0.3333, 0.2187], ["N", 0.6667, 0.6667, 0.2187], ["N", 0.8333, 1.0, 0.2187], ["N", 0.6667, 0.1667, 0.2187], ["N", 0.8333, 0.5, 0.2187], ["N", 0.0, 0.8333, 0.2187], ["N", 1.0, 0.3333, 0.2187], ["H", 0.3333, 1.0, 0.2389], ["H", 0.1667, 0.1667, 0.2389], ["H", 0.3333, 0.5, 0.2389], ["H", 0.5, 0.8333, 0.2389], ["H", 0.6667, 0.6667, 0.2389], ["H", 0.6667, 0.1667, 0.2389], ["H", 0.8333, 0.5, 0.2389], ["H", 0.0, 0.8333, 0.2389], ["H", 1.0, 0.3333, 0.2389], ["O", 0.3315, 0.1816, 0.9649], ["O", 0.9395, 0.5162, 0.9184], ["O", 0.2813, 0.8923, 0.8225], ["Nb", 0.683, 0.1663, 0.6205], ["Hf", 0.1782, 0.2232, 0.7985], ["Nb", 0.5132, 0.35, 0.9377], ["O", 0.937, 0.8275, 0.6836], ["O", 0.2654, 0.6304, 0.9154], ["Nb", 0.1649, 0.4846, 0.6095], ["O", 0.2829, 0.9165, 0.6464], ["O", 0.2932, 0.323, 0.8295], ["O", 0.1804, 0.8201, 0.9646], ["Hf", 0.0317, 0.0466, 0.6958], ["Hf", 0.2321, 0.9694, 0.8932], ["N", 0.0757, 0.7038, 0.698], ["O", 0.3888, 0.2774, 0.6793], ["O", 0.5256, 0.5107, 0.5904], ["Nb", 0.5515, 0.6865, 0.6842], ["O", 0.0932, 0.3306, 0.7834], ["O", 0.3303, 0.3363, 0.924], ["O", 0.1623, 0.5815, 0.8143], ["O", 0.0236, 0.0355, 0.9649], ["O", 0.5444, 0.8444, 0.6955], ["N", 0.1088, 0.8289, 0.8651], ["Nb", 0.4258, 0.3051, 0.8491], ["O", 0.1502, 0.3335, 0.5915], ["O", 0.9925, 0.5111, 0.9658], ["Hf", 0.132, 0.6642, 0.9412], ["Hf", 0.5065, 0.3619, 0.6146], ["Hf", 0.8527, 0.52, 0.6181], ["O", 0.8324, 0.6563, 0.5923], ["O", 0.806, 0.3397, 0.636], ["O", 0.1711, 0.911, 0.7701], ["O", 0.6686, 0.8271, 0.9644], ["N", 0.5047, 0.5109, 0.9613], ["O", 0.8506, 0.2334, 0.9638], ["Nb", 0.8263, 0.3611, 0.9435], ["Nb", 0.2855, 0.3729, 0.6673], ["Nb", 0.3489, 0.0079, 0.6107], ["N", 0.3755, 0.5314, 0.6888], ["O", 0.7586, 0.4452, 0.7135], ["O", 0.4523, 0.1669, 0.9199], ["Nb", 0.4412, 0.7622, 0.8952], ["O", 0.6911, 0.4528, 0.7707], ["Hf", 0.336, 0.5138, 0.9399], ["O", 0.9435, 0.7306, 0.7415], ["O", 0.1468, 0.6214, 0.761], ["O", 0.8773, 0.848, 0.6312], ["O", 0.8001, 0.6371, 0.8712], ["O", 0.6856, 0.8214, 0.592], ["N", 0.5049, 0.0128, 0.5956], ["O", 0.504, 0.4612, 0.87], ["O", 0.3108, 0.1936, 0.7797], ["O", 0.674, 0.3435, 0.5936], ["O", 0.3561, 0.1756, 0.592], ["O", 0.8133, 0.672, 0.9644], ["Nb", 0.9755, 0.6672, 0.8839], ["O", 0.093, 0.782, 0.9143], ["O", 0.6733, 0.6588, 0.7055], ["O", 0.1745, 0.3305, 0.9614], ["O", 0.3752, 0.9148, 0.9044], ["O", 0.89, 0.3858, 0.7566], ["O", 0.0291, 0.5631, 0.8633], ["O", 0.0139, 0.7202, 0.8144], ["Nb", 0.2971, 0.0976, 0.7452], ["O", 0.1832, 0.4668, 0.6445], ["Nb", 0.0895, 0.805, 0.6679], ["Nb", 0.6821, 0.6932, 0.9453], ["O", 0.3308, 0.7297, 0.8626], ["O", 0.5672, 0.3188, 0.8271], ["O", 0.2989, 0.9436, 0.728], ["O", 0.3401, 0.1396, 0.8674], ["Nb", 0.5456, 0.0563, 0.9262], ["Nb", 0.7198, 0.7221, 0.6183], ["O", 0.1448, 0.0623, 0.9141], ["O", 0.5185, 0.0159, 0.9616], ["O", 0.1897, 0.8763, 0.5915], ["N", 0.6642, 0.3505, 0.9607], ["Nb", 0.6848, 0.3009, 0.7384], ["N", 0.5022, 0.6403, 0.9145], ["O", 0.6391, 0.197, 0.7773], ["O", 0.3548, 0.3708, 0.6334], ["O", 0.9943, 0.6625, 0.6425], ["O", 0.4901, 0.2353, 0.7351], ["O", 0.7194, 0.2163, 0.9174], ["O", 0.8444, 0.0263, 0.6975], ["O", 0.6856, 0.0642, 0.6493], ["Nb", 0.0295, 0.4598, 0.7813], ["O", 0.5083, 0.0836, 0.6878], ["O", 0.1819, 0.0143, 0.6761], ["N", 0.4898, 0.176, 0.6352], ["O", 0.5931, 0.9238, 0.9117], ["O", 0.0738, 0.033, 0.8131], ["Hf", 0.1363, 0.7627, 0.7384], ["O", 0.5947, 0.7049, 0.6478], ["Nb", 0.1765, 0.1606, 0.9455], ["Nb", 0.3903, 0.1134, 0.6687], ["Hf", 0.6789, 0.0434, 0.6899], ["O", 0.8025, 0.1644, 0.5941], ["O", 0.6336, 0.4892, 0.9161], ["Nb", 0.697, 0.3504, 0.7973], ["O", 0.6819, 0.5217, 0.6332], ["O", 0.5824, 0.756, 0.8694], ["O", 0.3118, 0.6384, 0.5935], ["O", 0.2888, 0.6307, 0.9647], ["O", 0.1103, 0.2298, 0.6779], ["O", 0.8834, 0.4163, 0.8083], ["O", 0.712, 0.1702, 0.7216], ["Hf", 0.8502, 0.6521, 0.7089], ["Nb", 0.6394, 0.6446, 0.886], ["N", 0.1545, 0.1047, 0.7292], ["Nb", 0.181, 0.7033, 0.8402], ["Nb", 0.1318, 0.8971, 0.8063], ["O", 0.0077, 0.5021, 0.5944], ["O", 0.7765, 0.7669, 0.9128]]}, "structure_after_r2scan": {"lattice_angstrom": [[9.567, 5.524, 0.0], [-9.567, 5.524, 0.0], [0.0, 0.0, 50.433]], "sites_fractional": [["Ga", 0.9997, 0.4992, 0.5561], ["Ga", 0.1695, 0.8359, 0.5563], ["Ga", 0.9988, 0.9981, 0.5508], ["Ga", 0.1663, 0.332, 0.555], ["Ga", 0.3338, 0.6644, 0.5572], ["Ga", 0.338, 0.1659, 0.5558], ["Ga", 0.5031, 0.5015, 0.5555], ["Ga", 0.6658, 0.8289, 0.5568], ["Ga", 0.5029, 0.9994, 0.5579], ["Ga", 0.6664, 0.3318, 0.557], ["Ga", 0.8297, 0.6628, 0.5563], ["Ga", 0.8301, 0.1671, 0.5582], ["N", 0.1671, 0.667, 0.5443], ["N", 0.3367, 0.9998, 0.5429], ["N", 0.1681, 0.165, 0.5438], ["N", 0.3335, 0.4988, 0.5434], ["N", 0.4998, 0.831, 0.5446], ["N", 0.5016, 0.333, 0.543], ["N", 0.6688, 0.6672, 0.5423], ["N", 0.8327, 0.0014, 0.5443], ["N", 0.6662, 0.1657, 0.5437], ["N", 0.8342, 0.4983, 0.5436], ["N", 0.9993, 0.8313, 0.5437], ["N", 0.9975, 0.331, 0.5438], ["Ga", 0.167, 0.6667, 0.5053], ["Ga", 0.3348, 0.0002, 0.5049], ["Ga", 0.1686, 0.1679, 0.5043], ["Ga", 0.3341, 0.5008, 0.5049], ["Ga", 0.4996, 0.8333, 0.5056], ["Ga", 0.501, 0.3337, 0.5049], ["Ga", 0.667, 0.6668, 0.5046], ["Ga", 0.8314, 0.0005, 0.5048], ["Ga", 0.666, 0.1666, 0.5054], ["Ga", 0.833, 0.4992, 0.5051], ["Ga", 0.9998, 0.8313, 0.5045], ["Ga", 0.9986, 0.3328, 0.5051], ["N", 0.0, 0.5, 0.4921], ["N", 0.1667, 0.8333, 0.4921], ["N", 0.0, 0.0, 0.4921], ["N", 0.1667, 0.3333, 0.4921], ["N", 0.3333, 0.6667, 0.4921], ["N", 0.3333, 0.1667, 0.4921], ["N", 0.5, 0.5, 0.4921], ["N", 0.6667, 0.8333, 0.4921], ["N", 0.5, 0.0, 0.4921], ["N", 0.6667, 0.3333, 0.4921], ["N", 0.8333, 0.6667, 0.4921], ["N", 0.8333, 0.1667, 0.4921], ["Ga", 0.0, 0.5, 0.4533], ["Ga", 0.1667, 0.8333, 0.4533], ["Ga", 0.0, 0.0, 0.4533], ["Ga", 0.1667, 0.3333, 0.4533], ["Ga", 0.3333, 0.6667, 0.4533], ["Ga", 0.3333, 0.1667, 0.4533], ["Ga", 0.5, 0.5, 0.4533], ["Ga", 0.6667, 0.8333, 0.4533], ["Ga", 0.5, 0.0, 0.4533], ["Ga", 0.6667, 0.3333, 0.4533], ["Ga", 0.8333, 0.6667, 0.4533], ["Ga", 0.8333, 0.1667, 0.4533], ["N", 0.1667, 0.6667, 0.4406], ["N", 0.3333, 1.0, 0.4406], ["N", 0.1667, 0.1667, 0.4406], ["N", 0.3333, 0.5, 0.4406], ["N", 0.5, 0.8333, 0.4406], ["N", 0.5, 0.3333, 0.4406], ["N", 0.6667, 0.6667, 0.4406], ["N", 0.8333, 1.0, 0.4406], ["N", 0.6667, 0.1667, 0.4406], ["N", 0.8333, 0.5, 0.4406], ["N", 0.0, 0.8333, 0.4406], ["N", 1.0, 0.3333, 0.4406], ["Ga", 0.1667, 0.6667, 0.4018], ["Ga", 0.3333, 1.0, 0.4018], ["Ga", 0.1667, 0.1667, 0.4018], ["Ga", 0.3333, 0.5, 0.4018], ["Ga", 0.5, 0.8333, 0.4018], ["Ga", 0.5, 0.3333, 0.4018], ["Ga", 0.6667, 0.6667, 0.4018], ["Ga", 0.8333, 1.0, 0.4018], ["Ga", 0.6667, 0.1667, 0.4018], ["Ga", 0.8333, 0.5, 0.4018], ["Ga", 0.0, 0.8333, 0.4018], ["Ga", 1.0, 0.3333, 0.4018], ["N", 0.0, 0.5, 0.3891], ["N", 0.1667, 0.8333, 0.3891], ["N", 0.0, 0.0, 0.3891], ["N", 0.1667, 0.3333, 0.3891], ["N", 0.3333, 0.6667, 0.3891], ["N", 0.3333, 0.1667, 0.3891], ["N", 0.5, 0.5, 0.3891], ["N", 0.6667, 0.8333, 0.3891], ["N", 0.5, 0.0, 0.3891], ["N", 0.6667, 0.3333, 0.3891], ["N", 0.8333, 0.6667, 0.3891], ["N", 0.8333, 0.1667, 0.3891], ["Ga", 0.0, 0.5, 0.3503], ["Ga", 0.1667, 0.8333, 0.3503], ["Ga", 0.0, 0.0, 0.3503], ["Ga", 0.1667, 0.3333, 0.3503], ["Ga", 0.3333, 0.6667, 0.3503], ["Ga", 0.3333, 0.1667, 0.3503], ["Ga", 0.5, 0.5, 0.3503], ["Ga", 0.6667, 0.8333, 0.3503], ["Ga", 0.5, 0.0, 0.3503], ["Ga", 0.6667, 0.3333, 0.3503], ["Ga", 0.8333, 0.6667, 0.3503], ["Ga", 0.8333, 0.1667, 0.3503], ["N", 0.1667, 0.6667, 0.3377], ["N", 0.3333, 1.0, 0.3377], ["N", 0.1667, 0.1667, 0.3377], ["N", 0.3333, 0.5, 0.3377], ["N", 0.5, 0.8333, 0.3377], ["N", 0.5, 0.3333, 0.3377], ["N", 0.6667, 0.6667, 0.3377], ["N", 0.8333, 1.0, 0.3377], ["N", 0.6667, 0.1667, 0.3377], ["N", 0.8333, 0.5, 0.3377], ["N", 0.0, 0.8333, 0.3377], ["N", 1.0, 0.3333, 0.3377], ["H", 0.3333, 1.0, 0.3174], ["H", 0.1667, 0.1667, 0.3174], ["H", 0.3333, 0.5, 0.3174], ["H", 0.5, 0.8333, 0.3174], ["H", 0.6667, 0.6667, 0.3174], ["H", 0.6667, 0.1667, 0.3174], ["H", 0.8333, 0.5, 0.3174], ["H", 0.0, 0.8333, 0.3174], ["H", 1.0, 0.3333, 0.3174], ["Ga", 0.0005, 0.5016, 0.0022], ["Ga", 0.1674, 0.8326, 0.9997], ["Ga", 0.9991, 0.0012, 0.0011], ["Ga", 0.1662, 0.334, 0.9994], ["Ga", 0.3271, 0.6633, 0.0003], ["Ga", 0.3336, 0.1676, 0.0023], ["Ga", 0.5006, 0.5017, 0.9993], ["Ga", 0.6653, 0.834, 0.0006], ["Ga", 0.5004, 0.0008, 0.9987], ["Ga", 0.6655, 0.3346, 0.9993], ["Ga", 0.8326, 0.6666, 0.0007], ["Ga", 0.835, 0.1734, 0.9992], ["N", 0.1657, 0.6674, 0.0142], ["N", 0.335, 0.0006, 0.0123], ["N", 0.1667, 0.1687, 0.0134], ["N", 0.333, 0.4988, 0.0126], ["N", 0.4968, 0.8328, 0.0117], ["N", 0.5009, 0.3354, 0.0128], ["N", 0.666, 0.668, 0.0133], ["N", 0.8321, 0.004, 0.0119], ["N", 0.6656, 0.1674, 0.0121], ["N", 0.8312, 0.4997, 0.0132], ["N", 0.0004, 0.8345, 0.0124], ["N", 0.0026, 0.3346, 0.0131], ["Ga", 0.1668, 0.667, 0.052], ["Ga", 0.3338, 0.9996, 0.0513], ["Ga", 0.1668, 0.1677, 0.0518], ["Ga", 0.3333, 0.4996, 0.0512], ["Ga", 0.4992, 0.8333, 0.051], ["Ga", 0.5009, 0.3345, 0.0514], ["Ga", 0.6663, 0.6664, 0.0516], ["Ga", 0.833, 0.001, 0.0511], ["Ga", 0.6664, 0.1669, 0.051], ["Ga", 0.8326, 0.4999, 0.0516], ["Ga", 0.0003, 0.8332, 0.0513], ["Ga", 0.0008, 0.3333, 0.0516], ["N", 0.0, 0.5, 0.0642], ["N", 0.1667, 0.8333, 0.0642], ["N", 0.0, 0.0, 0.0642], ["N", 0.1667, 0.3333, 0.0642], ["N", 0.3333, 0.6667, 0.0642], ["N", 0.3333, 0.1667, 0.0642], ["N", 0.5, 0.5, 0.0642], ["N", 0.6667, 0.8333, 0.0642], ["N", 0.5, 0.0, 0.0642], ["N", 0.6667, 0.3333, 0.0642], ["N", 0.8333, 0.6667, 0.0642], ["N", 0.8333, 0.1667, 0.0642], ["Ga", 0.0, 0.5, 0.103], ["Ga", 0.1667, 0.8333, 0.103], ["Ga", 0.0, 0.0, 0.103], ["Ga", 0.1667, 0.3333, 0.103], ["Ga", 0.3333, 0.6667, 0.103], ["Ga", 0.3333, 0.1667, 0.103], ["Ga", 0.5, 0.5, 0.103], ["Ga", 0.6667, 0.8333, 0.103], ["Ga", 0.5, 0.0, 0.103], ["Ga", 0.6667, 0.3333, 0.103], ["Ga", 0.8333, 0.6667, 0.103], ["Ga", 0.8333, 0.1667, 0.103], ["N", 0.1667, 0.6667, 0.1157], ["N", 0.3333, 1.0, 0.1157], ["N", 0.1667, 0.1667, 0.1157], ["N", 0.3333, 0.5, 0.1157], ["N", 0.5, 0.8333, 0.1157], ["N", 0.5, 0.3333, 0.1157], ["N", 0.6667, 0.6667, 0.1157], ["N", 0.8333, 1.0, 0.1157], ["N", 0.6667, 0.1667, 0.1157], ["N", 0.8333, 0.5, 0.1157], ["N", 0.0, 0.8333, 0.1157], ["N", 1.0, 0.3333, 0.1157], ["Ga", 0.1667, 0.6667, 0.1545], ["Ga", 0.3333, 1.0, 0.1545], ["Ga", 0.1667, 0.1667, 0.1545], ["Ga", 0.3333, 0.5, 0.1545], ["Ga", 0.5, 0.8333, 0.1545], ["Ga", 0.5, 0.3333, 0.1545], ["Ga", 0.6667, 0.6667, 0.1545], ["Ga", 0.8333, 1.0, 0.1545], ["Ga", 0.6667, 0.1667, 0.1545], ["Ga", 0.8333, 0.5, 0.1545], ["Ga", 0.0, 0.8333, 0.1545], ["Ga", 1.0, 0.3333, 0.1545], ["N", 0.0, 0.5, 0.1672], ["N", 0.1667, 0.8333, 0.1672], ["N", 0.0, 0.0, 0.1672], ["N", 0.1667, 0.3333, 0.1672], ["N", 0.3333, 0.6667, 0.1672], ["N", 0.3333, 0.1667, 0.1672], ["N", 0.5, 0.5, 0.1672], ["N", 0.6667, 0.8333, 0.1672], ["N", 0.5, 0.0, 0.1672], ["N", 0.6667, 0.3333, 0.1672], ["N", 0.8333, 0.6667, 0.1672], ["N", 0.8333, 0.1667, 0.1672], ["Ga", 0.0, 0.5, 0.206], ["Ga", 0.1667, 0.8333, 0.206], ["Ga", 0.0, 0.0, 0.206], ["Ga", 0.1667, 0.3333, 0.206], ["Ga", 0.3333, 0.6667, 0.206], ["Ga", 0.3333, 0.1667, 0.206], ["Ga", 0.5, 0.5, 0.206], ["Ga", 0.6667, 0.8333, 0.206], ["Ga", 0.5, 0.0, 0.206], ["Ga", 0.6667, 0.3333, 0.206], ["Ga", 0.8333, 0.6667, 0.206], ["Ga", 0.8333, 0.1667, 0.206], ["N", 0.1667, 0.6667, 0.2187], ["N", 0.3333, 1.0, 0.2187], ["N", 0.1667, 0.1667, 0.2187], ["N", 0.3333, 0.5, 0.2187], ["N", 0.5, 0.8333, 0.2187], ["N", 0.5, 0.3333, 0.2187], ["N", 0.6667, 0.6667, 0.2187], ["N", 0.8333, 1.0, 0.2187], ["N", 0.6667, 0.1667, 0.2187], ["N", 0.8333, 0.5, 0.2187], ["N", 0.0, 0.8333, 0.2187], ["N", 1.0, 0.3333, 0.2187], ["H", 0.3333, 1.0, 0.2389], ["H", 0.1667, 0.1667, 0.2389], ["H", 0.3333, 0.5, 0.2389], ["H", 0.5, 0.8333, 0.2389], ["H", 0.6667, 0.6667, 0.2389], ["H", 0.6667, 0.1667, 0.2389], ["H", 0.8333, 0.5, 0.2389], ["H", 0.0, 0.8333, 0.2389], ["H", 1.0, 0.3333, 0.2389], ["O", 0.3313, 0.1765, 0.965], ["O", 0.9375, 0.505, 0.9182], ["O", 0.2733, 0.8778, 0.8224], ["Nb", 0.6829, 0.1604, 0.6209], ["Hf", 0.1696, 0.2007, 0.7986], ["Nb", 0.5124, 0.3444, 0.9377], ["O", 0.9361, 0.8134, 0.6829], ["O", 0.2629, 0.622, 0.9154], ["Nb", 0.1614, 0.4781, 0.6097], ["O", 0.2849, 0.9088, 0.6461], ["O", 0.2869, 0.2996, 0.8294], ["O", 0.1795, 0.8139, 0.9646], ["Hf", 0.0288, 0.0314, 0.6958], ["Hf", 0.2246, 0.9555, 0.8931], ["N", 0.0721, 0.6869, 0.6974], ["O", 0.3853, 0.2673, 0.679], ["O", 0.5245, 0.5042, 0.5908], ["Nb", 0.5489, 0.676, 0.6841], ["O", 0.088, 0.3115, 0.7835], ["O", 0.3298, 0.33, 0.9241], ["O", 0.1574, 0.5679, 0.8141], ["O", 0.0266, 0.0306, 0.965], ["O", 0.5426, 0.8332, 0.6961], ["N", 0.1003, 0.8154, 0.8651], ["Nb", 0.423, 0.2891, 0.8491], ["O", 0.1488, 0.329, 0.5914], ["O", 0.9902, 0.5058, 0.9658], ["Hf", 0.1311, 0.6578, 0.9412], ["Hf", 0.5043, 0.3547, 0.6152], ["Hf", 0.8509, 0.5138, 0.6181], ["O", 0.8304, 0.6495, 0.5921], ["O", 0.806, 0.3342, 0.6361], ["O", 0.1597, 0.8869, 0.7696], ["O", 0.6678, 0.8221, 0.9639], ["N", 0.5038, 0.5066, 0.9613], ["O", 0.85, 0.2279, 0.9641], ["Nb", 0.8247, 0.354, 0.9434], ["Nb", 0.2793, 0.3621, 0.6672], ["Nb", 0.3505, 0.0019, 0.611], ["N", 0.3715, 0.5207, 0.6885], ["O", 0.7544, 0.4275, 0.714], ["O", 0.4549, 0.1633, 0.9206], ["Nb", 0.438, 0.7537, 0.8946], ["O", 0.6854, 0.4322, 0.7715], ["Hf", 0.3351, 0.5077, 0.9397], ["O", 0.9365, 0.709, 0.7407], ["O", 0.1382, 0.5995, 0.7607], ["O", 0.8726, 0.839, 0.6312], ["O", 0.7935, 0.6247, 0.8717], ["O", 0.6819, 0.8137, 0.5919], ["N", 0.5043, 0.0053, 0.5955], ["O", 0.5002, 0.4484, 0.8696], ["O", 0.2995, 0.1638, 0.7808], ["O", 0.6725, 0.3371, 0.5936], ["O", 0.3571, 0.1715, 0.5921], ["O", 0.8129, 0.6682, 0.9643], ["Nb", 0.97, 0.6541, 0.8838], ["O", 0.0867, 0.7702, 0.9144], ["O", 0.6717, 0.6421, 0.7035], ["O", 0.1742, 0.3256, 0.9616], ["O", 0.3709, 0.9071, 0.9048], ["O", 0.8802, 0.364, 0.7577], ["O", 0.0243, 0.5496, 0.8634], ["O", 0.0072, 0.7032, 0.8145], ["Nb", 0.291, 0.0758, 0.7455], ["O", 0.1756, 0.4541, 0.6445], ["Nb", 0.0894, 0.7933, 0.6679], ["Nb", 0.6815, 0.6878, 0.9449], ["O", 0.3237, 0.7194, 0.863], ["O", 0.5619, 0.2985, 0.8271], ["O", 0.2959, 0.9237, 0.7285], ["O", 0.3381, 0.1248, 0.8678], ["Nb", 0.5429, 0.048, 0.9261], ["Nb", 0.7146, 0.7141, 0.6184], ["O", 0.145, 0.0548, 0.9144], ["O", 0.5171, 0.0076, 0.9616], ["O", 0.1898, 0.8754, 0.5915], ["N", 0.6642, 0.3466, 0.9611], ["Nb", 0.6792, 0.283, 0.7389], ["N", 0.4993, 0.6312, 0.9141], ["O", 0.6316, 0.1739, 0.7776], ["O", 0.3528, 0.364, 0.6334], ["O", 0.9973, 0.655, 0.6415], ["O", 0.4847, 0.2155, 0.7357], ["O", 0.718, 0.2073, 0.9176], ["O", 0.8403, 0.0105, 0.6966], ["O", 0.6847, 0.0566, 0.6493], ["Nb", 0.0239, 0.4399, 0.7816], ["O", 0.5061, 0.0733, 0.6879], ["O", 0.1807, 0.0019, 0.6761], ["N", 0.4916, 0.1697, 0.6353], ["O", 0.5898, 0.9169, 0.9107], ["O", 0.0597, 0.0117, 0.8128], ["Hf", 0.1304, 0.7428, 0.7382], ["O", 0.5888, 0.696, 0.6476], ["Nb", 0.1772, 0.1561, 0.9453], ["Nb", 0.3892, 0.1053, 0.669], ["Hf", 0.6767, 0.0306, 0.69], ["O", 0.8022, 0.1594, 0.5941], ["O", 0.6319, 0.4809, 0.9159], ["Nb", 0.6929, 0.328, 0.7976], ["O", 0.6812, 0.5155, 0.6333], ["O", 0.5761, 0.7451, 0.8691], ["O", 0.3085, 0.6323, 0.5936], ["O", 0.2888, 0.6251, 0.9648], ["O", 0.1077, 0.2152, 0.6784], ["O", 0.8802, 0.3963, 0.809], ["O", 0.7087, 0.1539, 0.722], ["Hf", 0.8476, 0.6337, 0.7079], ["Nb", 0.6328, 0.6322, 0.8856], ["N", 0.148, 0.083, 0.7296], ["Nb", 0.173, 0.6876, 0.8398], ["Nb", 0.1233, 0.8803, 0.8059], ["O", 0.0046, 0.4955, 0.594], ["O", 0.7721, 0.7586, 0.9123]]}, "definitions": "The barrier for holes is the channel's valence edge less the insulator's, and that for electrons is the insulator's conduction edge less the channel's. By our own rule, the glass's valence edge passes over one filled level for every 20 anions, which in oxides usually puts it 0.2 to 0.7 eV under the highest, and with nitrogen can put it further. Its conduction edge passes over up to as many empty levels that are spread over fewer than ten atoms.", "run_times": ["r²SCAN and HSE06 on the channel's crystal (4 atoms): 11 s on 16 vCPUs (Intel Xeon).", "melt, quench and vibrations of the glass with PET-MAD, 6 runs (97 atoms): 1,223 to 1,701 s each on 4 vCPUs (AMD EPYC).", "r²SCAN relaxation of the glass in the DFT code, 6 runs (97 atoms): 277 to 909 s each on 16 vCPUs (Intel Xeon).", "levels of the glass in the DFT code, once with HSE06 and twice with dielectric-dependent PBE0, 6 runs (97 atoms): 410 to 1,026 s each on 16 vCPUs (AMD EPYC, Intel Xeon).", "melt and quench of the insulator on the channel with PET-MAD, 10 runs (283 atoms): 596 to 1,910 s each on 16 vCPUs (AMD EPYC, Intel Xeon).", "r²SCAN relaxation of the stack in the DFT code, 10 runs (373 atoms): 448 to 1,454 s each on 16 vCPUs (Intel Xeon)."]}